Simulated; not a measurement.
{"formula": "Bi3InSn2Se8", "space_group": "C2/m", "property": "effective masses", "method": {"name": "HSE06 with spin–orbit coupling and without phonons, as the bare bands' conductivity masses, averaged over each edge's carriers at 300 K", "program": "dft"}, "notes": ["Coordinates of k are in the reciprocal axes of the conventional cell.", "The remaining notes are on the crystal's structure and ground state.", "Without spin–orbit coupling, the gap in r²SCAN+rVV10 of a compound of Pb, Bi or Po can be far wider than the real one, as it is in PbTe and Bi₂Te₃.", "With spin–orbit coupling a gap in r²SCAN+rVV10 is usually too narrow, so it needn't be nearer the real one than the gap without."], "caution": "Some of these results are doubtful; see the notes after them.", "structure": {"cell": {"a": 13.636, "b": 4.123, "c": 15.429, "beta": 114.09}, "sites": [["Bi", "2a", 0, 0, 0], ["Bi", "4i", 0.3495, 0, 0.1396], ["In", "2d", 0, 0.5, 0.5], ["Sn", "4i", 0.2819, 0, 0.6428], ["Se", "4i", 0.0028, 0, 0.1918], ["Se", "4i", 0.1184, 0, 0.4648], ["Se", "4i", 0.3354, 0, 0.9365], ["Se", "4i", 0.3397, 0, 0.3209]], "relaxed_in": "r²SCAN+rVV10", "starting_structure": "a calculated one from the Open Quantum Materials Database"}, "values": {"electron_mass_mₑ": 0.16, "electron_mass_in_the_lightest_direction_mₑ": 0.085, "electron_mass_in_the_heaviest_direction_mₑ": 1.8, "electron_density_of_states_mass_mₑ": 0.26, "effective_density_of_conduction_states_at_300_K_per_cm3": 3.3e+18, "hole_mass_mₑ": 0.58, "hole_mass_in_the_lightest_direction_mₑ": 0.45, "hole_mass_in_the_heaviest_direction_mₑ": 0.87, "hole_density_of_states_mass_mₑ": 0.9, "effective_density_of_valence_states_at_300_K_per_cm3": 2.1e+19}, "ground_state": {"method": "r²SCAN+rVV10", "program": "dft", "energy_above_hull_meV_per_atom": 8, "magnetic_order": "none"}, "notes_on_the_results": {"notes": ["Electrons at 300 K, from the DFT code's levels in HSE06, with spin–orbit coupling. The sums are on a k-mesh of 23,040 points, calculated only where there are carriers. HSE06's levels were found at 192 distinct points, and give a gap of 0.09 eV. The electrons lie in one valley at the zone-boundary point k = (1, 0, −0.5).", "Over all their valleys, the conductivity mass is 0.085 mₑ along b, 0.14 at 4° from a and 1.80 at 4° from the normal to the ab plane, with a harmonic mean of 0.16. The density-of-states mass is 0.26 mₑ, and so the complexity factor is 2.2, which is that mass over the conductivity mass's harmonic mean in all three directions, both unrounded, to the power 3/2. Among the calculated states within 0.1 eV of the edge, the next band lies at least 0.96 eV higher at the same wavevector. At the centre of the edge's valley, the two are 1.17 eV apart.", "By our limits, HSE06 was made self-consistent on a thinned k-mesh here. In our tests such a mesh left light masses up to 18% off where the direct gap was under 0.8 eV.", "The least direct gap is only 0.17 eV. Light masses often go nearly as that gap, and then share HSE06's error in it. Their mean at 300 K can be well above the mass at the edge itself.", "Holes at 300 K, from the DFT code's levels in HSE06, with spin–orbit coupling. The sums are on a k-mesh of 6,400 points, calculated only where there are carriers. HSE06's levels were found at 763 distinct points, and give a gap of 0.08 eV. The holes lie in two valleys near k = (0.75, 0, −0.39).", "Over all their valleys, the conductivity mass is 0.45 mₑ along b, 0.57 at 2° from [101] and 0.87 at 6° from [10−1], with a harmonic mean of 0.58. The density-of-states mass is 0.90 mₑ, and so the complexity factor is 1.9, which is that mass over the conductivity mass's harmonic mean in all three directions, both unrounded, to the power 3/2. Among the calculated states within 0.1 eV of the edge, the next band lies at least 0.19 eV lower at the same wavevector. At the centre of the edge's valley, the two are 0.53 eV apart."], "on_the_method": {"known_error": "We have no test on so narrow a gap, and in our tests on 15 crystals without moments and with gaps over 1 eV, HSE06's electron masses were typically 10% from the measured ones, while holes' are less sure."}}, "run_times": {"this_property": ["HSE06 single point with band energies (14 atoms, 40 k-points, bands at 4 k-points): 55 s on 32 vCPUs (Intel Xeon).", "r²SCAN single point with band energies, 4 runs (14 atoms, 25 k-points): from 10 s (bands at 38 k-points) to 13 s (bands at 39 k-points) on 16 vCPUs (AMD EPYC), summing to 46 s.", "r²SCAN+SOC single point with band energies, 6 runs (14 atoms, 25 k-points): from 61 s (bands at 25 k-points) to 80 s (bands at 26 k-points) on 32 vCPUs (AMD EPYC), summing to 7.2 min.", "HSE06+SOC single point with band energies, 128 runs (14 atoms, 15 k-points): from 2.4 min (bands at 7 k-points) to 5.7 min (bands at 8 k-points) on 32 vCPUs, summing to 6.7 h.", "Together these used 218 vCPU-hours."]}}